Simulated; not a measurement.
{"formula": "Mg2PN3", "space_group": "Cmc2_1", "property": "band gap's change with temperature", "method": {"name": "the non-adiabatic theory of Allen, Heine and Cardona, with r²SCAN's electrons and harmonic phonons from displaced atoms in a supercell, and a learned potential's thermal expansion", "program": "VASP 6.6.1, with our DFT code for the Born charges, the electronic permittivity and the expansion's effect on the gap; UPET 0.3.1 for the learned potentials; phonopy 4.13.0 to test the phonons; and our own scripts for the force constants, the longest polar waves, Fröhlich's estimate and the expansion", "known_error": "In our tests on tetrahedral group IV, III–V and II–VI semiconductors, 12 slopes near 300 K were typically 12% off measurement, mostly too gentle, and 15 zero-point shifts 40% off (most against the values in Miglio et al., arXiv:2011.12765), mostly too large in size, but other crystals may err far more: in LiH the method missed nearly all of the gap's measured fall from 0 to 300 K."}, "notes": ["Each shift, and each change of the cell, is from the static crystal, whose atoms are at rest. A band edge's shift is positive upward in energy. The edges' wave vectors are the ground state's, and a real or warm crystal may order its valleys otherwise. Excitons, spin–orbit coupling and the phonons' anharmonicity are left out.", "The thermal expansion is by the quasi-harmonic approximation to first order, in the learned potential PET-OMAD, on a structure that the potential relaxed and DFT didn't. Its strains are put on the cell that is given, and DFT gives their effect on the gap.", "Such potentials' expansions are typically 10 to 20% off measurement, and sometimes far more, and they often err on which axis expands more.", "The phonons were calculated in one supercell, of 96 atoms and with one wave vector for its electrons, and interpolated to a mesh of 14×14×16, with a correction for longer polar waves.", "A broadening of the levels by 20 meV leaves the polar phonons' part of the slope unsure by about 20%, and usually too steep.", "The interpolation has the atoms' dipoles but not their quadrupoles, which overstates the piezoelectric coupling to sound, and can steepen the gap's fall by a few hundredths of a meV/K.", "Fröhlich's binding, αħω, is what the field of the polar phonons alone would give a carrier at its band edge, and is only for comparison. Its mass is the square of the mean of √m over directions and over the edge's bands, a polar phonon's energy from the edge.", "A band edge's k is in the reciprocal vectors of the cell that is given.", "The gap at 300 K is the ground state's gap plus the shift, so it has that gap's error.", "The remaining notes are on the crystal's structure and ground state.", "The gap in r²SCAN is typically 20 to 30% too narrow, by our tests."], "structure": {"cell": {"a": 9.724, "b": 5.653, "c": 4.707}, "sites": [["Mg", "8b", 0.1633, 0.1662, 0], ["P", "4a", 0, 0.338, 0.4778], ["N", "4a", 0, 0.3901, 0.1233], ["N", "8b", 0.1405, 0.1969, 0.5496]], "relaxed_in": "r²SCAN", "starting_structure": "a calculated one from the Materials Project"}, "values": {"slope_at_300_K_meV_per_K": -0.69, "zero_point_shift_meV": -499, "shift_at_300_K_meV": -605, "change_from_0_to_300_K_meV": -106, "band_gap_at_300_K_in_r²SCAN_eV": 3.69, "by_vibrations_at_a_fixed_lattice": {"slope_at_300_K_meV_per_K": -0.52, "zero_point_shift_meV": -410, "shift_at_300_K_meV": -491}, "by_thermal_expansion": {"slope_at_300_K_meV_per_K": -0.17, "zero_point_shift_meV": -89, "shift_at_300_K_meV": -114}, "valence_edge_at_a_fixed_lattice": {"at": "a point near k = (0, 0, 0.48)", "slope_at_300_K_meV_per_K": 0.19, "zero_point_shift_meV": 208, "shift_at_300_K_meV": 239}, "conduction_edge_at_a_fixed_lattice": {"at": "Γ", "slope_at_300_K_meV_per_K": -0.33, "zero_point_shift_meV": -201, "shift_at_300_K_meV": -252}, "frohlich_coupling": {"hole": 2.1, "electron": 1.1}, "frohlich_binding_meV": {"hole": 195, "electron": 102}, "frohlich_mass_m_e": {"hole": 1.5, "electron": 0.4}, "mean_electronic_permittivity": 4.0, "mean_static_permittivity": 9.2, "mean_polar_phonon_meV": 93, "mean_phonon_meV": 63, "rms_displacement_along_one_axis_pm": {"N": {"0 K": 5.1, "300 K": 6.8}, "Mg": {"0 K": 5.0, "300 K": 7.3}, "P": {"0 K": 3.7, "300 K": 5.2}}, "volume_change_in_a_learned_potential_percent": {"0 K": 0.98, "300 K": 1.26}, "axes_change_at_300_K_in_a_learned_potential_percent": {"a": 0.34, "b": 0.62, "c": 0.3}}, "measured": ["Measured: band gap 5.0 eV (powder, diffuse reflectance).", "Measured: band gap 5.3 eV (powder, N K-edge X-ray emission and absorption spectroscopy)."], "ground_state": {"method": "r²SCAN", "program": "our DFT code", "energy_above_hull_meV_per_atom": 0, "band_gap_eV": 4.3, "magnetic_order": "none"}, "notes_on_the_results": {"notes": ["A second learned potential, PET-MAD, gives its own expansion, likewise of a structure that it relaxed, which moves the gap by −85 meV at 0 K and −102 meV at 300 K, with a slope of −0.137 meV/K.", "Halving that mesh moves the shifts at 0 and 300 K by 13 and 3 meV, and the slope by 0.04 meV/K.", "In VASP's runs for the vibrations, the gap between the wave vectors of the ground state's edges is 4.30 eV before any shift."]}, "run_times": {"this_property": ["Our DFT code, r²SCAN single point, 8 runs (12 atoms): from 3 s (72 k-points) to 20 s (288 k-points) on 4 vCPUs, summing to 1.9 min.", "Our DFT code, r²SCAN DFPT permittivity and Born charges with their ground state (12 atoms, 72 k-points, 288-point k-mesh for the field's response in a reduced basis): 36 s on 16 vCPUs (AMD EPYC).", "The learned potential PET-OMAD, relaxation, and quasi-harmonic phonons in supercells (12-atom unit cell): 1.8 min on 4 vCPUs (AMD EPYC).", "Our DFT code, r²SCAN single point with band energies, 8 runs (12 atoms, 72 k-points): from 13 s (bands at 1 k-point) to 19 s (bands at 56 k-points) on 4 vCPUs, summing to 2.1 min.", "The learned potential PET-MAD, relaxation, and quasi-harmonic phonons in supercells (12-atom unit cell): 2.4 min on 4 vCPUs (AMD EPYC)."]}}